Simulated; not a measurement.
{"formula": "CuTeSe", "space_group": "Pnma", "property": "relaxed structure and formation energy", "method": {"name": "r²SCAN+rVV10", "program": "dft", "known_error": "On layered crystals in our tests, it missed measured formation enthalpies by 0.08 eV per atom and volumes by 1.9% on average. Its competing phases and elements may have used any of our builds. Put on one zero, their energies agreed within 0.13 meV per atom in nine of ten, but about one magnetic run in fifty ended in another state."}, "notes": ["A learned potential took the relaxation's first steps, and DFT finished it. No distortion of lower symmetry was looked for, except any that an order of spins or orbitals brings, so the crystal may be unstable against one.", "The values with spin–orbit coupling rest on a further run, with no atom moved. All the others leave it out.", "The hull is built from a list of measured and predicted phases of these elements, in the same method. Most of those were relaxed by a learned potential and then loosely by DFT, which in a few left the potential's cell as it was.", "In our tests the cohesive energies of 22 transition metals missed by 0.4 eV per atom on average, and a compound carries its elements' errors in proportion.", "The states at the Fermi level are averaged over about 0.1 eV.", "The formation energy is relative to fcc Cu, trigonal Te and trigonal Se."], "values": {"formation_energy_eV_per_atom": -0.093, "energy_above_hull_meV_per_atom": 34, "cohesive_energy_eV_per_atom": 3.21, "band_gap_eV": 0.0, "states_at_fermi_level_per_eV_per_atom": 0.41, "unenhanced_sommerfeld_coefficient_mJ_per_K2_per_mol_of_atoms": 0.98, "density_g_per_cm3": 6.79, "volume_Å3_per_atom": 22.01, "magnetic_order": "none", "formation_energy_with_spin_orbit_eV_per_atom": -0.093, "band_gap_with_spin_orbit_eV": 0.0, "states_at_fermi_level_with_spin_orbit_per_eV_per_atom": 0.4, "dimensions_of_bonding": 2, "is_polar": false, "nearest_neighbours_Å": {"Cu–Se": 2.48, "Te–Se": 2.61}, "neighbours": {"Cu": "3 Se (2 at 2.48 and 1 at 2.49 Å) and 3 Te (2 at 2.64 and 1 at 3.32 Å) [CuSe₃Te₃ octahedron, uneven bonds, angles 79 to 101°]", "Te": "1 Se at 2.61 Å and 3 Cu (2 at 2.64 and 1 at 3.32 Å)", "Se": "3 Cu (2 at 2.48 and 1 at 2.49 Å) and 1 Te at 2.61 Å"}, "shortest_distances_of_other_pairs_Å": {"Cu–Cu": 3.77}, "lowest_mixture_of_other_formulas": [{"formula": "CuSe", "space_group": "P-3m1", "share_of_atoms": 0.667, "formation_energy_eV_per_atom": -0.189, "structure_is_from": "our own calculations"}, {"formula": "Te", "share_of_atoms": 0.333}], "energy_above_that_mixture_meV_per_atom": 34}, "measured": ["Measured on CuSeTe (phase not stated): band gap 0 eV (a metal, no gap)."], "structure": {"cell": {"a": 13.919, "b": 3.769, "c": 5.034}, "sites": [["Cu", "4c", 0.1513, 0.25, 0.0141], ["Te", "4c", 0.4321, 0.25, 0.2274], ["Se", "4c", 0.3158, 0.25, 0.8221]], "relaxed_in": "r²SCAN+rVV10", "before_relaxation": {"source": "a calculated one from the Alexandria database", "space_group": "Pnma", "cell": {"a": 14.074, "b": 3.823, "c": 5.065}, "sites": [["Cu", "4c", 0.151, 0.25, 0.0102], ["Te", "4c", 0.4332, 0.25, 0.2244], ["Se", "4c", 0.3158, 0.25, 0.8165]]}}, "notes_on_the_results": {"notes": ["Through its 3 Se, Cu shares corners with 6 Cu (Cu–Se–Cu 99 to 114°). That count leaves out Te.", "The strongest bonds, judged by their lengths, form layers, and the shortest contact between those is Cu–Te at 3.32 Å.", "Another structure of this formula, one from the Materials Project in space group P2_13, lies 14 meV per atom above the crystal.", "No lower state came from starting with parallel or opposed spins."]}, "run_times": {"relaxation_and_ground_state": ["The learned potential PET-MAD, first guess at the structure, which DFT may not use (12 atoms): 17 s on 4 vCPUs (AMD EPYC).", "r²SCAN+rVV10 single point, 3 runs (12 atoms): from 18 s (128 k-points, light settings) to 35 s (140 k-points, light settings) on 4 vCPUs (Intel Xeon), summing to 85 s.", "r²SCAN+rVV10 single point, 8 runs (spin-polarised, light settings): from 6 s (12 atoms, 140 k-points) to 40 s (24 atoms, 64 k-points) on 16 vCPUs, summing to 2.7 min.", "r²SCAN+rVV10 relaxation, 2 runs (12 atoms): 24 s (330 k-points, 5 steps) and 63 s (140 k-points, 10 steps) on 16 vCPUs.", "r²SCAN+rVV10 single point with band energies (12 atoms, 168 k-points, bands at 174 k-points): 30 s on 16 vCPUs (Intel Xeon).", "r²SCAN+rVV10 single point with density of states (12 atoms, 96 k-points, 768-point k-mesh for the density of states): 19 s on 16 vCPUs (Intel Xeon).", "r²SCAN+rVV10+SOC single point with density of states (12 atoms, 96 k-points, 768-point k-mesh for the density of states): 40 s on 16 vCPUs (AMD EPYC).", "Together these used 97 vCPU-minutes."]}}